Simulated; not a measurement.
{"formula": "La8RuAu5", "space_group": "I-4", "property": "Bader charges", "method": {"name": "r²SCAN, with Bader's analysis of the density", "program": "our DFT code", "known_error": "In our tests on over 100 crystals, our DFT code's and VASP's mean charges of an element differed by 0.01 e in the median, and by about 0.3 e at most, in perchlorates, where our DFT code's match a calculation with all the electrons."}, "notes": ["A Bader charge is not an oxidation state: in a salt it's usually smaller, and in an alloy it also counts how the atoms share the space.", "Our own script averages the atoms' charges, and gives any maximum of the density on a bond between two like atoms of a non-metal or metalloid to those atoms.", "Electrons between the atoms, as in an electride, count as an atom's unless the density has a maximum there.", "The values leave out spin–orbit coupling."], "values": {"mean_charges_e": {"La": 1.3, "Ru": -1.92, "Au": -1.69}, "mean_basin_volumes_Å3": {"La": 24.7, "Ru": 30.1, "Au": 35.3}}, "structure": {"cell": {"a": 9.19, "c": 9.57}, "sites": [["La", "8g", 0.0548, 0.1802, 0.3059], ["La", "8g", 0.0649, 0.2876, 0.9421], ["Ru", "2a", 0, 0, 0], ["Au", "2c", 0, 0.5, 0.25], ["Au", "8g", 0.1148, 0.2543, 0.6178]], "relaxed_in": "r²SCAN", "starting_structure": "a calculated one from the Alexandria database"}, "ground_state": {"method": "r²SCAN", "program": "our DFT code", "energy_above_hull_meV_per_atom": 56, "magnetic_order": "none"}, "run_times": {"this_property": ["Our DFT code, r²SCAN single point with Bader charges (14 atoms, 6×6×6 k-mesh): 26 s on 16 vCPUs (AMD EPYC)."]}}